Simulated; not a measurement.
{"property": "how strain changes a hop's barrier", "host": "α-Al2O3", "formula": "Al2O3", "defect": "an interstitial Br", "symbol": "Br_i", "method": "Plane-wave PAW DFT, in a supercell of 190 sites with one k-point away from Γ, Gaussian smearing of 0.01 eV and no symmetry, at 0 K and without vibrations, dispersion or spin–orbit coupling. The starts are the lowest form and the highest saddle of the lowest path for long-range travel that a search with elastic bands had found in r²SCAN, without strain and with an older build. r²SCAN relaxed the atoms to 0.005 eV/Å without strain, and to 0.01 at each strain of the series. The saddle, to twice those forces, came from a minimum-mode search that tested its curvature and order once but not its ends, and was mostly followed by relaxations across that mode and our own Newton steps along it. HSE06 and PBEsol each moved the atoms again, without strain. Each method has its own lattice and elastic constants, and its cutoff's middle is 570 eV in r²SCAN, 510 eV in HSE06 and 510 eV in PBEsol. Each relaxed cell was searched for lower electronic states. A strained one starts from the unstrained structure and magnetic order, so another form may come lower under strain. Dipoles come from the stress less the perfect supercell's, averaged over the defect's own symmetry. Charged formation energies have Kumagai and Oba's correction, with r²SCAN's static permittivity and its slope in the strain. Their dipoles take the band edge's own slope, in place of the program's estimated offset. A barrier is a plain difference of energies.", "known_error": "This kind missed its check against measurements. The main methods missed five measured migration volumes, all small, by 93% of their mean size on average. Only one was in a host with a gap, germanium, where r²SCAN has the right sign but over twice the size. No saddle's anisotropy was checked. A migration volume can depend on the supercell's size, mostly in oxides and Ge. In r²SCAN a larger supercell changed 13 of 77 migration volumes by over 10% and 0.5 Å³, with a median of 19% among those. Ten of them were among the 32 in oxides, and two among the five in Ge.", "definitions": "Strain and stress are positive in tension. The conventional cell's a lies along x and its b in the plane of x and y, and tensors are listed as xx, yy, zz, yz, xz and xy. The elastic dipole is minus the formation energy's slope in the strain, with the atoms' chemical potentials fixed. The relaxation volume is that energy's slope in the pressure, where 1 Å³ is 6.24 meV/GPa. It's the crystal's change of volume at a fixed number of sites. An atom's listed neighbours are only its nearest, and may leave out bonds that are over about a tenth longer. A charged defect's values depend on where its electrons go, and have the Fermi level tied to the valence band's top unless they name the conduction band. Where a strain splits either edge, dipoles and slopes take its mean. The barrier is the saddle's energy over the lowest form's, which needn't lie beside it, and leaves out the defect's formation. The migration dipole is the saddle's less the mean over the lowest form's orientations, and a positive migration volume means that pressure raises the barrier. Under biaxial strain the crystal is a film on the named plane with a free face, and under uniaxial stress a bar along the named direction with free sides, both by linear elasticity. Slopes are for the printed orientation under each equivalent plane or direction. The series takes at each sign the one that lowers the energy most, as if the defect could turn, and does so for the form and the saddle separately, so it gives the easiest copy of this hop, which needn't be enough for long-range travel. The barrier's slopes hold only while a strain splits the lowest form's orientations by less than kT.", "notes": ["In its lowest form the added Br has taken a site of O, and the lattice nearby has made room for the O that it ousted.", "This charge needn't be the stable one at a given Fermi level."], "host_crystal": {"space_group": "R-3c", "a_b_c_Å": {"r²SCAN": [4.759, 4.759, 12.996], "HSE06": [4.753, 4.753, 12.98], "PBEsol": [4.774, 4.774, 13.014]}, "volume_per_atom_Å3": {"r²SCAN": 8.5, "HSE06": 8.46, "PBEsol": 8.56}, "bulk_modulus_GPa": {"r²SCAN": 255, "HSE06": 258, "PBEsol": 242}, "elastic_constants_in_r²SCAN_GPa": {"C11": 499, "C12": 162, "C13": 119, "C14": 22, "C24": -22, "C33": 503, "C44": 150, "C56": 22, "C66": 168}, "band_gap_eV": {"r²SCAN": 7.15, "HSE06": 8.17, "PBEsol": 6.04}, "gap_under_pressure_meV_per_GPa": {"r²SCAN": 49.6, "HSE06": 51.3, "PBEsol": 49.4}}, "lowest_form": {"charge": -1, "net_spin_μB": 0, "structure_in_r²SCAN": {"point_group_within_0.1_Å": "1", "in_words": "One Br has 4 Al at 2.24 to 2.35 Å and 1 O at 2.67 Å, and lies on a site of O, which in the perfect crystal has 4 neighbours at a mean 1.91 Å. One O lies between the sites, with 4 Al at 1.83 to 1.94 Å and 2 O at 2.17 to 2.18 Å. One O lies between the sites, with 3 Al at 1.78 to 1.82 Å. A site of O, which in the perfect crystal has 4 neighbours at a mean 1.91 Å, is empty, with 2 Al at 1.59 to 1.65 Å and 2 Al at 2.13 to 2.26 Å from its middle. The host's other largest moves are Al by 0.57 Å, Al by 0.46 Å, O by 0.45 Å and O by 0.44 Å.", "nearest_atoms_Å": ["Br -0.04 1.99 0.06", "O 0.54 -0.56 -1.04", "O -0.39 -0.91 0.89", "Al 1.39 -0.58 0.65", "Al -0.81 -1.86 -0.57", "Al -0.99 0.58 1.68", "Al -0.65 0.63 -1.76", "Al 1.48 -0.71 -2.72", "O 0.99 1.12 -2.37", "O 0.70 -2.34 -2.38", "Al 1.89 2.23 -1.03", "Al -0.96 3.75 1.11", "O -2.38 0.71 0.25"]}, "Bader_charges_and_volumes_in_r²SCAN": "Br -0.91 e and 19.1 Å³; O -1.71 e and 10.3 Å³; O -1.70 e and 10.6 Å³; the perfect host's Al +2.60 e and 3.1 Å³; the perfect host's O -1.73 e and 12.1 Å³", "elastic_dipole_eV": {"r²SCAN": [49.6, 45.5, 40.3, 0.9, -15.6, 4.5], "HSE06": [49.3, 45.3, 39.7, 0.9, -15.4, 4.4], "PBEsol": [47.7, 41.1, 31.8, 1.8, -13.0, 2.5]}, "relaxation_volume_Å3": {"r²SCAN": 28.2, "HSE06": 27.7, "PBEsol": 26.4}, "relaxation_volume_with_the_Fermi_level_at_the_conduction_band_Å3": {"r²SCAN": 20.3, "HSE06": 19.5, "PBEsol": 18.5}}, "saddle": {"charge": -1, "net_spin_μB": 0, "structure_in_r²SCAN": {"point_group_within_0.1_Å": "1", "in_words": "One Br lies between the sites, with 5 Al at 2.18 to 2.58 Å and 5 O at 2.30 to 2.60 Å. One O lies between the sites, with 4 Al at 1.86 to 2.04 Å and 1 O at 2.20 Å. A site of O, which in the perfect crystal has 4 neighbours at a mean 1.91 Å, is empty, with 3 Al at 1.85 to 2.06 Å and 1 Al at 2.22 Å from its middle. The host's other largest moves are O by 0.64 Å, Al by 0.41 Å, O by 0.39 Å and O by 0.37 Å.", "nearest_atoms_Å": ["O 0.58 0.50 -0.86", "Br -0.82 -0.38 0.84", "Al 1.04 1.40 0.70", "Al 1.01 -1.32 -1.35", "Al 0.95 1.25 -2.71", "Al -1.42 0.23 -1.16", "O 2.10 -0.14 -2.32", "Al 1.05 -1.50 1.56", "O -0.36 -1.61 2.73", "O -0.89 1.44 -2.40", "O -2.59 -1.66 -0.09", "Al -1.40 0.00 3.15", "O -0.54 1.56 2.40", "Al -1.47 -2.84 0.79", "O -2.23 1.61 -0.10"]}, "Bader_charges_and_volumes_in_r²SCAN": "Br -0.91 e and 17.2 Å³; O -1.70 e and 10.6 Å³", "elastic_dipole_eV": {"r²SCAN": [46.0, 43.8, 33.8, -4.5, 2.4, -1.6], "HSE06": [45.4, 43.4, 33.5, -4.6, 2.3, -1.5], "PBEsol": [42.4, 39.6, 30.6, -4.1, 2.4, -1.8]}, "relaxation_volume_Å3": {"r²SCAN": 25.7, "HSE06": 25.2, "PBEsol": 24.7}, "relaxation_volume_with_the_Fermi_level_at_the_conduction_band_Å3": {"r²SCAN": 17.7, "HSE06": 17.0, "PBEsol": 16.8}}, "hop": {"largest_moves_between_its_ends": "O by (-1.2, 0.6, -0.8) Å, Br by (0.5, 0.9, -1.1) Å and O by (1.1, 0.5, -0.7) Å", "barrier_eV": {"r²SCAN": 1.6, "HSE06": 1.51, "PBEsol": 1.29}, "migration_dipole_eV": {"r²SCAN": [-1.6, -3.8, -6.5, -4.5, 2.4, -1.6], "HSE06": [-1.9, -3.9, -6.2, -4.6, 2.3, -1.5], "PBEsol": [-2.0, -4.8, -1.1, -4.1, 2.4, -1.8]}, "migration_volume_Å3": {"r²SCAN": -2.5, "HSE06": -2.5, "PBEsol": -1.7}, "slopes_of_the_barrier": {"meV_per_%_of_biaxial_strain": {"(0 0 1)": {"r²SCAN": 23, "HSE06": 28, "PBEsol": 62}}, "meV_per_%_of_strain_under_uniaxial_stress": {"[1 0 0]": {"r²SCAN": -15, "HSE06": -12, "PBEsol": -4}, "[0 1 0]": {"r²SCAN": -2, "HSE06": 0, "PBEsol": 11}, "[1 1 0]": {"r²SCAN": 41, "HSE06": 41, "PBEsol": 58}}}, "classical_rates_with_an_assumed_prefactor_of_1e13_per_s": {"at_400_°C": {"log10_of_hops_per_s": {"r²SCAN": 1.0, "HSE06": 1.7, "PBEsol": 3.4}, "factor_at_1_GPa_of_pressure": {"r²SCAN": 1.3, "HSE06": 1.3, "PBEsol": 1.2}, "range_of_the_methods_in_decades": 2.4}, "at_1000_°C": {"log10_of_hops_per_s": {"r²SCAN": 6.7, "HSE06": 7.0, "PBEsol": 7.9}, "factor_at_1_GPa_of_pressure": {"r²SCAN": 1.2, "HSE06": 1.2, "PBEsol": 1.1}, "range_of_the_methods_in_decades": 1.3}}}, "agreement_of_the_methods": "Each of the defect's volumes and slopes has 3 methods. Of the 9 that aren't close to zero, they differ on the sign of 1 (the uniaxial slope for the barrier on [0 1 0]), and their range is a median 29% of the largest size.", "series_in_r²SCAN": {"hydrostatic_pressure": {"volume_change_%": [-1.5, 0.0, 1.5], "pressure_GPa": [3.96, 0.0, -3.71], "lowest_form": {"mean_distance_from_Br_to_its_4_nearest_Al_Å": [2.279, 2.296, 2.312]}, "saddle": {"mean_distance_from_Br_to_its_3_nearest_Al_Å": [2.281, 2.295, 2.309]}, "barrier_eV": [1.547, 1.604, 1.666]}, "biaxial_strain_on_(0 0 1)": {"strain_%": [-2.0, -1.0, 0.0, 1.0, 2.0], "stress_GPa": [-12.97, -6.27, 0.0, 5.85, 11.31], "volume_change_per_unit_strain": 1.53, "lowest_form": {"mean_distance_from_Br_to_its_4_nearest_Al_Å": [2.27, 2.283, 2.296, 2.304, 2.318]}, "saddle": {"mean_distance_from_Br_to_its_3_nearest_Al_Å": [2.278, 2.289, 2.295, 2.299, 2.303]}, "barrier_eV": [1.516, 1.572, 1.604, 1.636, 1.675]}, "uniaxial_stress_along_[1 0 0]_unless_another_is_named": {"strain_%": [-1.0, 0.0, 1.0], "stress_GPa": [-4.31, 0.0, 4.23], "volume_change_per_unit_strain": 0.54, "lowest_form": {"direction": ["[0 1 0]", null, "[1 1 0]"], "mean_distance_from_Br_to_its_4_nearest_Al_Å": [2.297, 2.296, 2.305]}, "saddle": {"direction": ["[1 1 0]", null, "[1 0 0]"], "mean_distance_from_Br_to_its_3_nearest_Al_Å": [2.296, 2.295, 2.298]}, "barrier_eV": [1.64, 1.604, 1.645]}}, "run_times": ["r²SCAN relaxation and search for lower states of the perfect supercell, in the DFT code (190 atoms): 118 s on 8 vCPUs (AMD EPYC).", "r²SCAN relaxation and search for lower states, in the DFT code (191 atoms): 149 s on 8 vCPUs (Intel Xeon).", "r²SCAN relaxations and searches for lower states under strain of the perfect supercell, in the DFT code, 5 runs (190 atoms): 191 to 291 s each on 8 vCPUs (AMD EPYC).", "r²SCAN relaxations and searches for lower states under strain, in the DFT code (191 atoms): 985 s on 8 vCPUs (Intel Xeon).", "r²SCAN saddle search and search for lower states, in the DFT code (191 atoms): 570 s on 8 vCPUs (Intel Xeon).", "r²SCAN saddle searches and searches for lower states under strain, in the DFT code (191 atoms): 1,628 s on 8 vCPUs (Intel Xeon).", "HSE06 relaxation and search for lower states of the perfect supercell, in the DFT code (190 atoms): 35 s on one H200.", "HSE06 relaxation and search for lower states, in the DFT code (191 atoms): 32 s on one H100.", "HSE06 saddle search and search for lower states, in the DFT code (191 atoms): 24 s on one H100.", "PBEsol relaxation and search for lower states of the perfect supercell, in the DFT code (190 atoms): 55 s on 8 vCPUs (AMD EPYC).", "PBEsol relaxation and search for lower states, in the DFT code (191 atoms): 329 s on 8 vCPUs (Intel Xeon).", "PBEsol saddle search and search for lower states, in the DFT code (191 atoms): 142 s on 8 vCPUs (Intel Xeon)."]}